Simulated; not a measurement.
{"formula": "Bi2O2S", "space_group": "I4/mmm", "property": "spin–orbit splittings at the band edges", "method": {"name": "r²SCAN with spin–orbit coupling", "program": "dft", "known_error": "In our tests on 11 semiconductors with no atom heavier than tellurium, r²SCAN's split-off energies were typically 5% under the measured ones (in Carrier and Wei, arXiv:cond-mat/0403409), while its gaps are usually too narrow, and its spin splittings have had only one test against measurement (Sakano et al., arXiv:1205.3005)."}, "notes": ["The bands, and so the gap, were made self-consistent with spin–orbit coupling, with no atom moved.", "The crystal has an inversion, which with time reversal keeps every level twofold, so no band's spins are split.", "Coordinates of k are in the reciprocal axes of the conventional cell.", "The remaining notes are on the crystal's structure and ground state.", "Without spin–orbit coupling, the gap in r²SCAN of a compound of Pb, Bi or Po can be far wider than the real one, as it is in PbTe and Bi₂Te₃.", "With spin–orbit coupling a gap in r²SCAN is usually too narrow, so it needn't be nearer the real one than the gap without."], "structure": {"cell": {"a": 3.839, "c": 12.029}, "sites": [["Bi", "4e", 0, 0, 0.356], ["O", "4d", 0, 0.5, 0.25], ["S", "2a", 0, 0, 0]], "relaxed_in": "r²SCAN", "starting_structure": "a calculated one from the Alexandria database"}, "values": {"r²SCAN_gap_without_the_coupling_eV": 1.21, "r²SCAN_gap_with_the_coupling_eV": 0.94, "valence_top_at": "near k = (0.54, 0, 0.04)", "conduction_bottom_at": "Γ", "valence_spin_splitting_meV": 0, "valence_spin_splitting_coefficient_α_eV_Å": 0, "conduction_spin_splitting_meV": 0, "conduction_spin_splitting_coefficient_α_eV_Å": 0}, "ground_state": {"method": "r²SCAN", "program": "dft", "energy_above_hull_meV_per_atom": 0, "magnetic_order": "none"}, "notes_on_the_results": {"notes": ["Without the coupling, neither edge is a threefold level that lies clear of the other bands, so no split-off energy is given."]}, "run_times": {"this_property": ["r²SCAN+SOC single point with band energies (5 atoms, 100 k-points, with a search for the band edges over many further k-points): 6 s on 16 vCPUs (AMD EPYC)."]}}